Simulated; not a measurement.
{"formula": "Cs3NpF7", "space_group": "Cm", "property": "orbital make-up of the electronic states", "method": {"name": "r²SCAN+U (U = 1 eV on Np), with Löwdin's projections of the states", "program": "dft", "known_error": "We haven't tested it with a U on an f shell, and without a U another choice of orbitals often changes a share by 10 to 60% of itself, and typically moves a centre by 0.1 eV, or by 0.3 for an early metal's d and 0.7 for a metal's p."}, "notes": ["The DFT code projects the states on free atoms' orbitals, made orthogonal by Löwdin's method, and our own script averages over energy, so counts and shares are approximate.", "A shell's centre is the mean energy of the middle 80% of its filled states, over all its element's atoms, and its marks are the means around their 10% and 90% points. Its count includes its share of the bonds, so a formally empty shell has one too.", "What a shell has below the lowest energy that is counted, as in the 2s bands of N, O and F, is left out, so its count can be short.", "Energies are from the valence-band top, and states are counted down to −12 eV, or −17 for Cs 5p. A shell may have gaps between its marks, so its centre is a mean and needn't be a level. Weight in a distant band can pull a mark far out, and the centre too.", "The U lowers the filled states of the shell that it acts on and raises the empty ones, so these figures depend on its size.", "In reality the 5f states of Np are much changed by spin–orbit coupling and by correlation, which are left out, so their figures are only a rough guide.", "The shares of the highest filled and the lowest empty state are means over any states that are degenerate with them. Those within 0.3 eV can differ, since a flatter band nearby can outweigh that state.", "The rest of the states lies in shells that aren't named, such as most elements' outer s, or in no orbital, as between the atoms. Most metals' empty p shells aren't projected on, so their neighbours' counts and shares take in part of that weight.", "The empty d shell of Cs isn't projected on, so the other atoms' shares take in part of that weight.", "The d shell of Np is wide enough to take in part of the neighbours' states, so its weight in the filled states can be too high.", "These states are calculated without spin–orbit coupling, which would split Cs 5p.", "The remaining notes are on the crystal's structure and ground state.", "The ground state's moments on neptunium are the spins alone, without the orbital moments that spin–orbit coupling brings. The real moments on neptunium, and their order, may be quite different, or they may vanish.", "With spin–orbit coupling a gap in r²SCAN+U is usually too narrow, so it needn't be nearer the real one than the gap without.", "r²SCAN+U can choose the wrong magnetic order, or give one to a crystal that really has none."], "caution": "The crystal's structure or ground state is in some doubt; see the notes after the results.", "structure": {"cell": {"a": 9.467, "b": 8.974, "c": 7.666, "beta": 124.29}, "sites": [["Cs", "2a", 0, 0, 0], ["Cs", "4b", 0.0001, 0.2611, 0.5079], ["Np", "2a", 0.4579, 0, 0.977], ["F", "2a", 0.1629, 0, 0.7691], ["F", "2a", 0.367, 0, 0.1906], ["F", "2a", 0.6271, 0, 0.8624], ["F", "4b", 0.1262, 0.3291, 0.2117], ["F", "4b", 0.3707, 0.2058, 0.777]], "relaxed_in": "r²SCAN+U (U = 1 eV on Np)", "starting_structure": "a calculated one from the Alexandria database"}, "values": {"filled_shells": {"Cs 5p": {"electrons_per_atom": 6.0, "centre_eV": -6.78, "lower_mark_eV": -7.1, "upper_mark_eV": -5.6}, "Np 6d": {"electrons_per_atom": 1.2, "centre_eV": -4.02, "lower_mark_eV": -5.1, "upper_mark_eV": -3.6}, "Np 5f": {"electrons_per_atom": 3.6, "centre_eV": -0.71, "lower_mark_eV": -3.4, "upper_mark_eV": 0.0}, "F 2p": {"electrons_per_atom": 5.6, "centre_eV": -3.18, "lower_mark_eV": -4.3, "upper_mark_eV": -2.4}}, "shares_within_0.3_eV_of_the_valence_band_top_percent": {"Np 5f": 86, "F 2p": 13, "the rest": 1}, "shares_within_0.3_eV_of_the_conduction_band_bottom_percent": {"Np 5f": 92, "F 2p": 6, "the rest": 2}, "shares_of_the_highest_filled_state_percent": {"Np 5f": 85, "F 2p": 14, "the rest": 1}, "shares_of_the_lowest_empty_state_percent": {"Np 5f": 91, "F 2p": 7, "the rest": 2}, "other_spins_edge_below_the_valence_band_top_eV": 2.16, "other_spins_edge_above_the_conduction_band_bottom_eV": 0.58, "top_and_bottom_have_opposite_spins": false}, "ground_state": {"method": "r²SCAN+U", "program": "dft", "energy_above_hull_meV_per_atom": 0, "magnetic_order": "ferromagnetic", "kind_of_order_is_decided_in_this_method": false}, "notes_on_the_results": {"notes": ["The highest energy at which Cs 5p holds most of the states is −6.49 eV, and the next band begins 2.10 eV above that.", "The remaining notes are on the crystal's structure and ground state.", "The magnetic order is undecided, since the lowest states are too close to rank with confidence.", "The electrons with a U may settle in several states, and this is the lowest that a search found in this cell."]}, "run_times": {"this_property": ["r²SCAN+U single point with density of states (11 atoms, 100 k-points, 900-point k-mesh for the density of states, spin-polarised): 83 s on 16 vCPUs (AMD EPYC)."]}}